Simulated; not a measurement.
{"material": "amorphous Fe₆₉Zr₁₉Sc₁₂", "nominal_atomic_percent": {"Fe": 69.0, "Sc": 12.0, "Zr": 19.0}, "how_its_cells_were_made": "The learned potential PET-OMat-S 1.0 cooled 4 melts of about 100 atoms (starting temperature 1600 to 1700 K) at 13 to 14 K/ps, with its pressure corrected to DFT's, to 45% of their starting temperature, and then to 300 K in a few ps. VASP, in r²SCAN at one k-point, with collinear spin from a ferromagnetic start, then relaxed each glass's atoms and volume at 0 K. So fast a quench leaves more disorder than a real glass has, and the composition may really crystallise or unmix.", "cell": "Number 2 of 4. One cell's values scatter about the glass's.", "atoms_in_the_cell": {"Fe": 69, "Sc": 12, "Zr": 19}, "structure": {"method": "A learned potential's quench, relaxed in r²SCAN by VASP.", "cubic_cell_side_angstrom": 11.497, "positions_angstrom": {"Fe": [[7.54, 7.02, 4.96], [4.3, 4.26, 1.96], [8.84, 1.13, 3.49], [0.38, 6.79, 6.79], [8.89, 5.93, 3.18], [4.07, 7.98, 9.37], [7.05, 11.35, 4.63], [1.02, 8.75, 1.41], [1.87, 7.62, 10.65], [10.2, 1.8, 9.16], [2.39, 11.3, 7.69], [8.32, 9.09, 6.09], [11.39, 10.98, 8.64], [0.37, 2.96, 10.57], [2.53, 10.55, 10.18], [4.8, 6.7, 1.77], [11.26, 4.42, 1.22], [11.14, 6.63, 2.56], [4.98, 3.18, 7.3], [9.14, 7.26, 10.16], [9.97, 7.63, 4.88], [4.66, 0.18, 0.61], [6.36, 4.87, 3.34], [1.67, 10.28, 3.66], [1.79, 3.75, 2.88], [0.24, 0.43, 10.87], [8.02, 9.02, 8.95], [4.3, 1.22, 9.25], [11.17, 0.48, 4.45], [6.99, 7.12, 2.39], [9.09, 5.89, 0.79], [3.14, 9.64, 5.74], [9.92, 2.6, 5.11], [3.1, 8.69, 2.55], [8.68, 3.58, 3.07], [1.44, 1.41, 9.06], [2.27, 10.99, 1.22], [9.19, 3.25, 7.29], [0.88, 1.96, 1.17], [1.15, 2.69, 4.94], [11.18, 9.03, 3.37], [2.72, 2.2, 6.97], [11.35, 6.81, 9.19], [9.28, 10.28, 4.12], [5.8, 3.82, 9.63], [3.45, 1.89, 1.85], [7.16, 9.17, 3.75], [6.88, 10.67, 7.64], [2.36, 3.74, 0.47], [5.43, 9.19, 1.81], [3.71, 8.7, 0.23], [5.78, 9.58, 5.78], [7.15, 4.48, 7.67], [11.14, 6.77, 0.18], [7.03, 5.93, 9.58], [10.19, 8.86, 8.03], [4.28, 9.76, 7.84], [1.12, 5.24, 10.54], [1.7, 1.15, 3.19], [2.26, 6.2, 8.6], [2.24, 0.42, 5.37], [10.97, 2.53, 2.99], [3.62, 7.39, 6.8], [4.67, 5.56, 8.22], [2.63, 1.39, 11.08], [6.67, 1.46, 11.24], [3.5, 5.49, 3.78], [8.47, 4.79, 5.35], [4.69, 2.79, 11.47]], "Sc": [[11.18, 9.23, 10.65], [9.27, 8.41, 1.73], [6.23, 2.11, 2.41], [9.47, 4.51, 9.96], [0.08, 9.85, 5.93], [6.65, 7.89, 11.29], [0.17, 4.22, 7.9], [4.87, 7.75, 4.24], [9.42, 2.19, 0.6], [0.16, 1.44, 6.88], [2.54, 4.87, 6.22], [7.47, 10.97, 1.63]], "Zr": [[2.95, 3.58, 9.24], [8.89, 11.09, 10.14], [6.28, 7.74, 7.69], [2.08, 6.24, 1.59], [4.87, 0.56, 6.57], [11.14, 4.94, 4.61], [1.62, 7.52, 4.55], [6.83, 4.63, 0.71], [9.2, 6.42, 7.35], [1.63, 8.77, 8.19], [7.15, 2.5, 5.45], [4.17, 5.75, 10.88], [7.26, 1.87, 8.7], [3.93, 2.73, 4.46], [4.37, 11.05, 3.5], [5.63, 10.47, 9.99], [5.55, 5.25, 5.73], [9.08, 0.13, 6.68], [10.95, 11.26, 1.92]]}}, "density": {"method": "The volume that VASP's r²SCAN gave after the learned potential's quench.", "known_error": "Against 31 measured amorphous metals it was 3% high on average, and its root-mean-square error in a change was 9%.", "g_per_cm3": 6.69}}